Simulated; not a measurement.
{"formula": "Ce2TaReN6", "space_group": "P2_1/c", "property": "band gap", "method": {"name": "HSE06, without phonons or spin–orbit coupling", "program": "dft", "known_error": "In our tests HSE06 closed several narrow gaps, of up to 0.3 eV, and an optical one of 0.75 eV. A zero can also be false where the real crystal has a lower symmetry."}, "notes": ["The calculation keeps the crystal's symmetry, so it could miss a gap that needs orbitals or charges to order, or atoms to pair.", "The remaining notes are on the crystal's structure and ground state.", "r²SCAN leaves the 4f electron of trivalent Ce at the Fermi level, which can make an insulator a metal. A partly filled 4f shell has several states in r²SCAN, and a calculation can end in one that is up to 0.1 eV per atom above the lowest."], "values": {"band_gap_eV": 0.0, "band_gap_with_spin_orbit_eV": null}, "structure": {"cell": {"a": 5.528, "b": 5.618, "c": 9.626, "beta": 125.05}, "sites": [["Ce", "4e", 0.2454, 0.0478, 0.7499], ["Ta", "2a", 0, 0, 0], ["Re", "2d", 0.5, 0, 0.5], ["N", "4e", 0.1619, 0.1958, 0.4585], ["N", "4e", 0.2626, 0.7048, 0.4572], ["N", "4e", 0.3345, 0.0187, 0.2538]], "relaxed_in": "r²SCAN", "starting_structure": "a calculated one from the Alexandria database"}, "ground_state": {"method": "r²SCAN", "program": "dft", "energy_above_hull_meV_per_atom": 22, "band_gap_eV": 0.0, "band_gap_with_spin_orbit_eV": 0.0, "magnetic_order": "none"}, "notes_on_the_results": {"notes": ["HSE06 with spin–orbit coupling wasn't run, since so plain a metal would have no gap with it either."]}, "run_times": {"this_property": ["HSE06 single point with band energies (20 atoms, 75 k-points, bands at 12 k-points): 7.3 min on 16 vCPUs (Intel Xeon).", "HSE06 single point (20 atoms, 75 k-points): 3.4 min on 16 vCPUs (Intel Xeon).", "Together these used 2.9 vCPU-hours."]}}